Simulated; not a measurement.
{"formula": "CoWO3F2", "space_group": "Cmcm", "property": "lattice thermal conductivity", "of": {"temperature_K": 600}, "method": {"name": "the phonons' Boltzmann equation with three-phonon, four-phonon and isotope scattering but none by spins, and wave-like tunnelling between branches, on forces from r²SCAN+U", "program": "The DFT code, phono3py 4.13 and FourPhonon 1.3, with our own scripts for the force constants", "known_error": "In our tests near 300 K, some in PBEsol, crystals that were too anharmonic for this method or had imaginary modes came out at 0.3 to 4 times the measured value."}, "notes": ["The crystal is taken as perfectly ordered, and any mixing of its elements on one kind of site, as in a solid solution, would usually lower the conductivity, and greatly if their masses differ widely.", "An element's sites are numbered in the order in which the structure lists them.", "Wavevectors q are in the reciprocal axes of the conventional cell.", "The values leave out spin–orbit coupling.", "The remaining notes are on the crystal's structure and ground state.", "In our tests on oxides, the gap in r²SCAN with a U missed measured ones by 0.5 eV on average, and was about as often too wide as too narrow.", "r²SCAN+U can choose the wrong magnetic order, or give one to a crystal that really has none."], "caution": "Some of these results are doubtful; see the notes after them.", "structure": {"cell": {"a": 3.625, "b": 10.15, "c": 9.647}, "sites": [["Co", "4a", 0, 0, 0], ["W", "4c", 0, 0.2707, 0.25], ["O", "4c", 0, 0.8199, 0.25], ["O", "8f", 0, 0.1605, 0.1105], ["F", "8f", 0, 0.4319, 0.1072]], "relaxed_in": "r²SCAN+U (U = 2.3 eV on Co and 3 eV on W)", "starting_structure": "a calculated one from the Open Quantum Materials Database"}, "values": {"conductivity_W_per_m_K": null}, "ground_state": {"method": "r²SCAN+U", "program": "dft", "energy_above_hull_meV_per_atom": 17, "magnetic_order": "antiferromagnetic"}, "notes_on_the_results": {"notes": ["The conductivity isn't settled, since at 600 K the calculated widths of its phonons are on average 16.5% of their frequencies, counting none as over 100%, and we trust this perturbation theory only up to 8%. The fitted force constants give no imaginary phonon.", "The solution itself came to 1.53 W/(m K), as a mean over directions. That and the figures below may be far off, and count as no values. In our tests, crystals that were too anharmonic mostly came out at 0.4 to 0.9 times their measured conductivities, but CuI at 4 times. The force constants were fitted to the forces in 50 randomly displaced supercells, with Born charges found by perturbation theory with PBEsol+U, on the crystal as relaxed in that, with a U of 3.32 eV on Co and 6.2 eV on W.", "By direction, the solution came to 1.87 W/(m K) along a, 1.43 along b and 1.27 along c.", "The forces are those of the antiferromagnetic state that was calculated, at 0 K. Its spins or orbitals then have less symmetry than the crystal, so the fit averages the force constants over their domains, and misses the harmonic forces by 0.8%. Heat that the spins carry is left out, and so is their scattering of phonons. That scattering would lower the lattice's part, above all where the spins are disordered. In our test at 300 K, MnF₂, MnO and MnTe, and NiO and Fe₂O₃ with a U, came out at 0.7 to 1.4 times their measured conductivities, but Cr₂O₃ at 3.4 times.", "The heat capacity is 3.02 MJ/(m³ K). In displacements as large as classical thermal motion's, the cubic forces are 20% of the harmonic ones. The strongest bonds set that figure, which says little of a loosely held atom. Over all the modes, most of which carry little heat, the phonons' widths are on average 16.5% of their frequencies. Four-phonon collisions make 29% of the scattering of those that carry the heat.", "Half of the heat is carried by phonons below 88 cm⁻¹, and nine tenths below 811, in a spectrum that reaches 1037 and whose widest gap runs from 501 to 698. Half is carried by free paths of over 1.6 nm, in modes that hold 2.8% of the heat capacity. Half is carried by phonons that are faster than 2.9 km/s, and half by those that live longer than 0.54 ps. These medians follow whichever modes still carry the heat, so more scattering can raise them.", "By frequency, in steps of 100 cm⁻¹ from zero, the shares of the heat are 56, 11, 5, 5, 2, 0, 0, 9 and 8%, with 4% above 900. By branch, counted from the lowest at each wavevector, the first 6 carry 14, 15, 15, 6, 7 and 2%, and the other 36 together 41%.", "These are the 8 modes with the largest shares of the heat on this mesh of 550 wavevectors, each with its number of equivalent wavevectors, its frequency, speed and lifetime, and their joint share: branch 1 at q = (0, 1/5, 1/5), ×4, 18 cm⁻¹, 1.9 km/s, 29 ps, 3.2%; branch 3 at q = (0, 1/5, 0), ×2, 32 cm⁻¹, 4.8 km/s, 6.7 ps, 2.4%; branch 3 at q = (0, 0, 1/5), ×2, 28 cm⁻¹, 3.8 km/s, 9.2 ps, 2.3%; branch 2 at q = (0, 2/5, 1/5), ×4, 38 cm⁻¹, 4.0 km/s, 3.5 ps, 1.3%; branch 2 at q = (1/11, 1/5, 1/5), ×8, 44 cm⁻¹, 3.1 km/s, 2.3 ps, 1.3%; branch 1 at q = (1/11, 1/5, 0), ×4, 31 cm⁻¹, 3.0 km/s, 4.2 ps, 1.2%; branch 2 at q = (0, 0, 1/5), ×2, 27 cm⁻¹, 3.8 km/s, 4.8 ps, 1.2%; branch 38 at q = (1/11, 1/5, 0), ×4, 847 cm⁻¹, 18 km/s, 0.23 ps, 1.2%. The modes nearest Γ also stand for the longer waves that the mesh misses, so their shares, and those of the lowest frequencies, depend on the mesh. The four-phonon rates are sampled at random, so the lifetime and share of a mode that is scattered mostly that way can be far off.", "It would be 29% higher without four-phonon scattering, the same with one isotope of each element, and 1% lower by relaxation times, which treat every collision as resisting the flow. Tunnelling between modes gives 44% of it, or 0.67 W/(m K), which is left out of the shares of the heat above. Our own correction for the longest sound waves, which phono3py's mesh samples poorly, gives 5% of the conductivity. In grains of 100 nm, whose walls scatter every phonon, it is 1.48 W/(m K), or 97% as much. That includes 0.67 W/(m K) of tunnelling, which was calculated again with the walls' scattering added to the modes' widths. Of the heat in those grains, tunnelling aside, half is carried below 93 cm⁻¹ and nine tenths below 820, and the lowest three branches carry 40%. With tunnelling, the conductivity within such a grain is 1.85 W/(m K) along a, 1.36 along b and 1.22 along c. Tunnelling isn't calculated again for the mean values without four-phonon scattering and with one isotope of each element, but is held at 0.67 W/(m K).", "By the fitted force constants, the lowest optical mode at Γ is 57 cm⁻¹, with 40% of its kinetic energy on O (39% on O2), 34% on W and 26% on F; and the lowest mode of the waves that double the cell, at q = (0, 0, 1/2), is 39 cm⁻¹, moving the atoms mostly along a, with 63% of its kinetic energy on W, 14% on O, 13% on Co and 10% on F. Under 40 cm⁻¹ the fit can be off by tens of cm⁻¹, and can hide a weak instability. A mode can be low because its atoms are heavy, so these shares needn't show which atom is held most loosely.", "At 600 K its phonons are strongly damped. Heat then also shifts their frequencies, which is left out, and can change the value by a third or more.", "A separate calculation of its harmonic spectrum, by frozen waves, found no imaginary mode at its own wavevectors.", "The remaining notes are on the crystal's structure and ground state.", "The crystal's relaxation began in space group P2_1/m with 14 atoms in the primitive cell, and ended within 0.03 Å of the higher symmetry of space group Cmcm."]}, "run_times": {"this_property": ["Drawing of randomly displaced supercells: 3 s on 4 vCPUs (AMD EPYC).", "r²SCAN+U single point, 54 runs (spin-polarised): from 46 s (84 atoms, 3 k-points) to 9.0 min (140 atoms, 4 k-points) on 16 vCPUs, summing to 2.8 h.", "PBEsol+U single point, 2 runs (28 atoms, 36 k-points, spin-polarised): 28 to 41 s each on 4 vCPUs (AMD EPYC).", "PBEsol+U single point (28 atoms, 120 k-points, spin-polarised): 29 s on 16 vCPUs (AMD EPYC).", "PBEsol+U search for the lowest filling of the orbitals (28 atoms, 8 k-points, spin-polarised, light settings): 6.0 min on 4 vCPUs (AMD EPYC).", "PBEsol+U relaxation (28 atoms, 36 k-points, spin-polarised, 7 steps): 28 s on 16 vCPUs (AMD EPYC).", "PBEsol+U single point with band energies, 2 runs (28 atoms, 120 k-points, spin-polarised): 34 s (bands at 51 k-points) and 37 s (bands at 77 k-points) on 16 vCPUs (AMD EPYC).", "PBEsol+U DFPT permittivity and Born charges with their ground state (28 atoms, 40 k-points, further k-points of its own for the field's response, spin-polarised): 4.6 min on 16 vCPUs (AMD EPYC).", "phono3py and FourPhonon, phonon Boltzmann transport with three-phonon scattering and randomly sampled four-phonon processes, after a fit of force constants to given forces (14 atoms, 550 three-phonon q-points): 4.8 min on 16 vCPUs (AMD EPYC).", "Together these used 49 vCPU-hours."]}}